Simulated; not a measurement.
{"formula": "C10H16N4O7Zn", "space_group": "P-1", "property": "spin–orbit splittings at the band edges", "method": {"name": "r²SCAN with spin–orbit coupling", "program": "dft", "known_error": "In our tests on 11 semiconductors with no atom heavier than tellurium, r²SCAN's split-off energies were typically 5% under the measured ones (in Carrier and Wei, arXiv:cond-mat/0403409), while its gaps are usually too narrow, and its spin splittings have had only one test against measurement (Sakano et al., arXiv:1205.3005)."}, "notes": ["The bands, and so the gap, were made self-consistent with spin–orbit coupling, with no atom moved.", "The crystal has an inversion, which with time reversal keeps every level twofold, so no band's spins are split.", "Coordinates of k are in the reciprocal axes of the conventional cell.", "The remaining notes are on the crystal's structure and ground state.", "The gap in r²SCAN+rVV10 is typically 20 to 30% too narrow, by our tests."], "structure": {"cell": {"a": 8.165, "b": 9.607, "c": 10.623, "alpha": 67.41, "beta": 68.49, "gamma": 69.69}, "sites": [["N", "2i", 0.0161, 0.3023, 0.3939], ["N", "2i", 0.2028, 0.4412, 0.9222], ["N", "2i", 0.2777, 0.917, 0.5219], ["N", "2i", 0.2964, 0.4892, 0.3979], ["H", "2i", 0.0032, 0.2734, 0.4994], ["H", "2i", 0.0172, 0.1812, 0.0661], ["H", "2i", 0.0623, 0.2024, 0.3651], ["H", "2i", 0.1093, 0.649, 0.6242], ["H", "2i", 0.0972, 0.4296, 0.9008], ["H", "2i", 0.147, 0.945, 0.5847], ["H", "2i", 0.2309, 0.3812, 1.0168], ["H", "2i", 0.2269, 0.447, 0.5005], ["H", "2i", 0.2779, 0.8659, 0.4505], ["H", "2i", 0.2843, 0.6056, 0.3738], ["H", "2i", 0.3192, 0.065, 0.6806], ["H", "2i", 0.327, 1.0149, 0.4633], ["H", "2i", 0.3606, 0.8433, 0.5851], ["H", "2i", 0.4255, 0.5228, 0.8651], ["H", "2i", 0.4307, 0.4351, 0.3879], ["H", "2i", 0.4426, 0.7677, 0.0725], ["Zn", "2i", 0.1887, 0.4401, 0.285], ["C", "2i", 0.0486, 0.2802, 0.7804], ["C", "2i", 0.1245, 0.1048, 0.0095], ["C", "2i", 0.1566, 0.138, 0.864], ["C", "2i", 0.1943, 0.9403, 0.2413], ["C", "2i", 0.2283, 0.9721, 0.0845], ["C", "2i", 0.2933, 0.0372, 0.7939], ["C", "2i", 0.3168, 0.5247, 0.826], ["C", "2i", 0.3631, 0.8707, 0.0134], ["C", "2i", 0.396, 0.9025, 0.8677], ["C", "2i", 0.4622, 0.2039, 0.2119], ["O", "2i", 0.0677, 0.6239, 0.1526], ["O", "2i", 0.0745, 0.0399, 0.2979], ["O", "2i", 0.0763, 0.3028, 0.6515], ["O", "2i", 0.2892, 0.8184, 0.3065], ["O", "2i", 0.3087, 0.5995, 0.7029], ["O", "2i", 0.3728, 0.3305, 0.143], ["O", "2i", 0.4355, 0.1689, 0.3432]], "relaxed_in": "r²SCAN+rVV10", "starting_structure": "a measured one from the Crystallography Open Database"}, "values": {"r²SCAN_gap_without_the_coupling_eV": 3.66, "r²SCAN_gap_with_the_coupling_eV": 3.66, "valence_top_at": "near k = (−0.17, 0.17, 0.17)", "conduction_bottom_at": "Γ", "valence_spin_splitting_meV": 0, "valence_spin_splitting_coefficient_α_eV_Å": 0, "conduction_spin_splitting_meV": 0, "conduction_spin_splitting_coefficient_α_eV_Å": 0}, "ground_state": {"method": "r²SCAN+rVV10", "program": "dft", "energy_above_hull_meV_per_atom": 89, "magnetic_order": "none"}, "notes_on_the_results": {"notes": ["Without the coupling, the conduction edge at Γ has three levels within 212 meV. With it, the second pair of levels there lies 168 meV higher than the first, and the third 212 meV higher. The closest fit to one threefold level has a split-off energy of under 1 meV. That doesn't count as a value, since unrelated levels can fit so small an energy by chance.", "Without the coupling, the valence edge isn't a threefold level that lies clear of the other bands, so it gets no split-off energy."]}, "run_times": {"this_property": ["r²SCAN single point, 2 runs (76 atoms): 9 s (18 k-points) and 29 s (60 k-points) on 16 vCPUs (AMD EPYC).", "r²SCAN single point with band energies, 2 runs (76 atoms, 18 k-points): 20 s (bands at 30 k-points) and 32 s (bands at 69 k-points) on 16 vCPUs (AMD EPYC).", "r²SCAN+SOC single point with band energies (76 atoms, 18 k-points, with a search for the band edges over many further k-points): 36 s on 16 vCPUs (AMD EPYC).", "Together these used 34 vCPU-minutes."]}}